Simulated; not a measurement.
{"formula": "Sr2SnO4", "space_group": "I4/mmm", "property": "point defect", "of": {"defect": "O vacancy", "site": ["O", "4e", 0, 0, 0.1633]}, "method": {"name": "r²SCAN supercell at one k-point, searched from several starting structures in PBEsol, corrected for its size, and set against HSE06's band edges", "program": "VASP 6.6.1, with our DFT code for the band edges and the permittivity, and pydefect 0.10.1 for the correction", "known_error": "Seven anion vacancies' levels were 0.6 eV from measured ones on average; formation energies were 0.5 eV off for Schottky and Frenkel pairs, nearly all in halides, and a like calculation of neutral oxygen vacancies was 0.8 eV off."}, "notes": ["The remaining notes are on the crystal's structure and ground state.", "The gap in r²SCAN is typically 20 to 30% too narrow, by our tests."], "caution": "Some of these results are doubtful; see the notes after them.", "values": {"host_band_gap_eV": 4.51, "stable_charges": [2, 0], "further_charges_may_be_stable": true, "transition_levels": [{"charges": "+2/0", "above_valence_band_eV": 2.83, "below_conduction_band_eV": 1.68}], "formation_energy_with_fermi_level_at_valence_band_top_eV": {"+2": -4.11, "+1": -1.22, "0": 1.54}, "formation_energy_with_fermi_level_in_mid_gap_eV": 0.4, "growth_for_these_energies": {"favours_the_defect": "most", "chemical_potentials_from_elements_at_0_K_eV": {"O": -3.27}, "in_equilibrium_with": ["elemental Sn", "solid SrO from the Materials Project"]}, "opposite_growth": {"chemical_potentials_from_elements_at_0_K_eV": {"O": -1.1}, "in_equilibrium_with": ["O₂ gas at 1000 K and 1 bar"], "adds_to_formation_energy_eV": 2.17}, "capture_of_a_carrier": {"charge_before": 0, "captures": "hole", "zero_phonon_line_eV": 2.77, "relaxation_energy_eV": 2.02, "mean_phonon_energy_meV": 28, "huang_rhys_factor": 71.6, "classical_barrier_to_nonradiative_capture_eV": 0.07, "emission_peak_if_radiative_eV": null, "emission_width_at_300_K_eV": null}}, "structure": {"cell": {"a": 4.057, "c": 12.622}, "sites": [["Sr", "4e", 0, 0, 0.3537], ["Sn", "2a", 0, 0, 0], ["O", "4c", 0, 0.5, 0], ["O", "4e", 0, 0, 0.1633]], "relaxed_in": "r²SCAN", "starting_structure": "a calculated one from the Materials Project"}, "ground_state": {"method": "r²SCAN", "program": "our DFT code", "energy_above_hull_meV_per_atom": 6, "magnetic_order": "none"}, "notes_on_the_results": {"notes": ["Charges from +2 to 0 were calculated, in a supercell of 63 atoms whose images lie 10.7 Å apart. There, at one mean-value k-point, away from Γ, VASP relaxed eight defect structures with PBEsol, and then, with r²SCAN, the best at each charge that the defect held. A relaxation stops, often at its first step in the second functional, once it is predicted to gain under 4 meV more in the first or 8 meV in the second, and that gain is counted. One that runs out of steps may have up to 50 meV left. The size correction (after Kumagai and Oba) uses a static permittivity of 12 to 28 by axis. Of two sites it is on the one that is lowest at a charge of +2, by 0.56 eV in PBEsol. Its other charges were started only there, and on another site its levels may differ.", "Aligned by the mean electrostatic potential, HSE06's valence-band top lies 0.77 eV below r²SCAN's, and its conduction-band bottom 0.14 eV above r²SCAN's, whose gap is 3.60 eV with the supercell's settings. These values leave out spin–orbit coupling, which hardly changes the ground state's gap. Unless it is said below, a deep level stays put while those edges move, so its depth changes by that edge's shift.", "The level (+2/0) takes more than one electron at once, but there the charge +1 lies 0.06 eV higher, so near that a negative U isn't shown.", "At a charge of +2, its nearest Sn (at first 2.06 Å away) moves by under 0.05 Å on average, and its nearest Sr (at first 2.40 Å away) moves about 0.15 Å outwards. At a charge of 0, its nearest Sn (at first 2.06 Å away) moves about 0.9 Å inwards, and its nearest Sr (at first 2.40 Å away) moves about 0.05 Å outwards.", "At a charge of 0 the defect can capture a hole from the valence-band top, which frees 2.77 eV. The atoms then move, by 9.5 amu^½ Å in mass-weighted distance, and give 2.02 eV to phonons, so the emission peaks at 0.75 eV. Of that relaxation, 0.39 eV is the correction for the cell's size, mostly for the ions' polarisation beyond it. The motion and its forces are only those within the cell. By the forces that set off that motion, the phonons' mean energy is 28 meV, and so the Huang–Rhys factor is 72. That makes the band 0.56 eV wide at half its height in the cold, and 0.80 eV at 300 K. The two states' parabolas cross 0.07 eV up, which is the classical barrier to capture without light. Any error in HSE06's gap passes into these energies. This capture is at the level (+1/0), 2.77 eV above the valence-band top and 1.74 eV below the conduction-band bottom. That isn't among the levels above, since the state at a charge of +1 misses being stable by 0.06 eV where it comes nearest. In that state, with one unpaired electron, its nearest Sn (at first 2.06 Å away) moves about 0.15 Å inwards, and its nearest Sr (at first 2.40 Å away) moves about 0.1 Å outwards. Stiff modes rule the phonons' mean energy, so the Huang–Rhys factor is a lower bound. By these energies so much of what the capture frees goes to phonons that it would hardly give light, so its peak and width are only for information. The hole is taken from its band's edge, though by this method it first traps itself in this crystal, by 0.68 eV, which would lower the zero-phonon line by as much. In our tests in GaN, this method's emission peaks were 0.15 to 0.9 eV too low.", "No run was made at a negative charge, since the search stops where PBEsol shows no level of the defect's own for more electrons, so such a state isn't ruled out.", "O₂ is taken as no richer than at 1000 K and 1 bar, and all else is at 0 K. With the Fermi level less than 2.06 eV above the valence-band top its energy is below zero, so it would form until it had pushed the Fermi level back.", "HSE06 often makes so wide a gap too narrow, by a few tenths of an eV or, in the widest, by over 2 eV, so levels may lie further from one edge or both than is given, and one just inside the true gap may be missed. The edges' error also passes into the formation energies of charged states, and of those with a shallow or localised carrier.", "The remaining notes are on the crystal's structure and ground state.", "The crystal lies 6 meV per atom above another structure of this formula, one from the Materials Project in space group P4_2/ncm."]}, "run_times": {"this_property": ["Our DFT code, r²SCAN single point (7 atoms, 100 k-points): 3 s on 4 vCPUs (AMD EPYC).", "Our DFT code, HSE06 single point with band energies (7 atoms, 75 k-points, bands at 2 k-points): 16 s on 16 vCPUs (AMD EPYC).", "Our DFT code, r²SCAN single point with band energies (7 atoms, 243 k-points, bands at 4 k-points): 4 s on 4 vCPUs (AMD EPYC).", "Our DFT code, r²SCAN DFPT Γ-point phonons, permittivity and Born charges with their ground state (7 atoms, 100 k-points, further k-points of its own for the field's response): 16 s on 4 vCPUs (AMD EPYC).", "pydefect, finite-size charge corrections, 9 runs: 2 to 3 s each on 4 vCPUs, summing to 23 s.", "Its runs, timed or not, include those on the perfect crystal, and any on an element, but not those behind its hull of competing phases."]}}